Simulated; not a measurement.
{"formula": "Cu3(SeO3)2Br2", "space_group": "C2/m", "property": "phonon spectrum", "method": {"name": "harmonic phonons by finite displacements in r²SCAN+rVV10", "program": "The DFT code for the forces and phonopy 4.13 for the interpolation, with our own scripts for the force constants and sums", "known_error": "In our tests of r²SCAN on magnetic insulators, mostly with a U, the highest optical frequency at Γ, without any longitudinal shift, was typically 1% from the measured one and at worst 35% (17 crystals), and the entropy, which lacks the spins' part, up to 22% too low (4)."}, "notes": ["The force constants are from frozen waves at 6 distinct wavevectors, on a superlattice that is at least 10 Å across.", "The LO–TO splitting is from Born charges and ε∞ found by perturbation theory with PBEsol+U, on the crystal as relaxed in PBEsol+U, with a U of 7 eV on Cu, so the longitudinal modes and the highest frequency are less sure than the rest.", "The sums over the modes are given whether or not the crystal survives to each temperature, and leave out anharmonicity, thermal expansion and the spins' part.", "An instability between the calculated wavevectors could be missed, as could a weak one to a uniform strain.", "The Debye temperature is that of a Debye spectrum with the same mean frequency, and can lie far from the usual one, which rests on the sound waves.", "Wavevectors q are in the reciprocal axes of the conventional cell.", "The remaining notes are on the crystal's structure and ground state.", "Without a U, the gap in r²SCAN+rVV10 of a compound with moments on an open d shell can be several times too narrow.", "r²SCAN+rVV10 can choose the wrong magnetic order, or give one to a crystal that really has none."], "caution": "Some of these results are doubtful; see the notes after them.", "values": {"has_imaginary_modes": null, "highest_frequency_cm-1": 839, "optical_frequencies_at_gamma_cm-1": [52, 67, 71, 77, 81, 93, 97, 114, 126, 130, 147, 151, 161, 176, 197, 212, 221, 248, 257, 272, 291, 308, 340, 342, 423, 433, 472, 538, 578, 585, 617, 632, 733, 741, 800, 832], "frequencies_at_zone_boundary_cm-1": {"q = (0, 0, 1/2)": [15, 23, 43, 52, 62, 75, 78, 82, 92, 98, 108, 126, 133, 144, 151, 159, 176, 201, 210, 226, 249, 257, 272, 291, 308, 340, 343, 433, 436, 472, 538, 585, 588, 617, 632, 733, 743, 806, 832], "q = (1, 0, 1/2)": [30, 39, 48, 63, 72, 76, 80, 82, 96, 101, 106, 131, 144, 155, 159, 180, 186, 201, 219, 227, 243, 270, 273, 285, 300, 338, 342, 413, 436, 476, 535, 583, 604, 620, 634, 745, 778, 801, 836], "q = (1, 0, 0)": [40, 48, 52, 57, 64, 78, 78, 84, 95, 100, 101, 135, 143, 155, 158, 180, 186, 202, 223, 227, 243, 270, 272, 284, 300, 338, 343, 412, 432, 476, 535, 589, 602, 620, 634, 744, 780, 799, 836], "q = (1/2, 1/2, 1/2)": [45, 55, 56, 63, 69, 81, 81, 87, 90, 102, 127, 140, 145, 167, 171, 187, 190, 194, 209, 225, 236, 254, 266, 270, 319, 320, 355, 416, 429, 472, 536, 577, 589, 649, 656, 739, 770, 802, 830], "q = (1/2, 1/2, 0)": [48, 53, 60, 65, 71, 76, 81, 83, 90, 101, 130, 141, 148, 167, 168, 186, 189, 194, 210, 226, 237, 254, 265, 270, 320, 321, 355, 416, 425, 472, 536, 576, 588, 647, 658, 739, 772, 804, 827]}, "dispersion_cm-1": {"(ζ, 0, 0)": {"ζ = 0": [0, 0, 0, 62, 67, 71, 77, 81, 93, 98, 114, 126, 132, 147, 151, 176, 184, 197, 212, 225, 248, 261, 272, 291, 308, 340, 342, 426, 433, 472, 538, 585, 612, 617, 632, 733, 771, 819, 832], "ζ = 1/2*": [7, 37, 49, 61, 66, 72, 76, 88, 90, 97, 108, 133, 146, 148, 156, 170, 184, 200, 208, 241, 246, 264, 272, 289, 303, 339, 341, 418, 432, 474, 536, 586, 608, 619, 632, 737, 776, 807, 838], "ζ = 1": [40, 48, 52, 57, 64, 78, 78, 84, 95, 100, 101, 135, 143, 155, 158, 180, 186, 202, 223, 227, 243, 270, 272, 284, 300, 338, 343, 412, 432, 476, 535, 589, 602, 620, 634, 744, 780, 799, 836]}, "(0, ζ, 0)": {"ζ = 0": [0, 0, 0, 52, 71, 77, 81, 82, 93, 97, 114, 126, 130, 147, 151, 161, 179, 197, 212, 221, 248, 257, 272, 301, 313, 340, 342, 423, 433, 472, 541, 578, 585, 617, 687, 733, 741, 800, 832], "ζ = 1/2*": [39, 53, 58, 67, 71, 72, 79, 84, 91, 106, 137, 140, 155, 159, 170, 184, 193, 198, 216, 220, 226, 253, 261, 275, 321, 322, 355, 420, 421, 472, 537, 574, 590, 646, 659, 743, 768, 803, 827], "ζ = 1": [40, 48, 52, 57, 64, 78, 78, 84, 95, 100, 101, 135, 143, 155, 158, 180, 186, 202, 223, 227, 243, 270, 272, 284, 300, 338, 343, 412, 432, 476, 535, 589, 602, 620, 634, 744, 780, 799, 836]}, "(0, 0, ζ)": {"ζ = 0": [0, 0, 0, 58, 67, 71, 77, 81, 93, 97, 114, 126, 136, 147, 151, 161, 176, 197, 212, 224, 248, 258, 272, 291, 308, 340, 343, 433, 436, 472, 538, 585, 586, 617, 632, 733, 745, 806, 832], "ζ = 1/4*": [10, 15, 29, 55, 64, 74, 78, 81, 93, 98, 111, 126, 135, 146, 151, 160, 176, 199, 211, 225, 249, 258, 272, 291, 308, 340, 343, 433, 436, 472, 538, 585, 587, 617, 632, 733, 744, 806, 832], "ζ = 1/2": [15, 23, 43, 52, 62, 75, 78, 82, 92, 98, 108, 126, 133, 144, 151, 159, 176, 201, 210, 226, 249, 257, 272, 291, 308, 340, 343, 433, 436, 472, 538, 585, 588, 617, 632, 733, 743, 806, 832]}}, "density_of_states": {"bin_width_cm-1": 50, "percent_of_modes": [5, 19, 11, 12, 8, 8, 6, 1, 5, 3, 3, 5, 4, 1, 3, 3, 5]}, "mean_frequency_cm-1": 305, "mean_frequency_by_element_cm-1": {"Cu": 193, "Se": 243, "Br": 94, "O": 453}, "debye_temperature_of_the_mean_frequency_K": 586, "widest_gap_cm-1": 59, "branch_groups": [{"branches": 27, "range_cm-1": [0, 355], "kinetic_energy_percent": {"Cu": 32, "O": 28, "Br": 22, "Se": 18}}, {"branches": 2, "range_cm-1": [412, 438], "kinetic_energy_percent": {"O": 83, "Se": 13}}, {"branches": 1, "range_cm-1": [471, 476], "kinetic_energy_percent": {"O": 92}}, {"branches": 1, "range_cm-1": [535, 541], "kinetic_energy_percent": {"O": 87, "Cu": 13}}, {"branches": 4, "range_cm-1": [574, 687], "kinetic_energy_percent": {"O": 86, "Se": 11}}, {"branches": 2, "range_cm-1": [731, 780], "kinetic_energy_percent": {"O": 90}}, {"branches": 2, "range_cm-1": [796, 839], "kinetic_energy_percent": {"O": 89, "Se": 10}}], "zero_point_energy_meV_per_atom": 56.8, "vibrational_free_energy_meV_per_atom": {"50 K": 56, "100 K": 53, "200 K": 37, "298 K": 13, "600 K": -97, "1000 K": -299}, "vibrational_entropy_J_per_K_mol_atoms": {"50 K": 3.8, "100 K": 9.7, "200 K": 19.5, "298 K": 26.9, "600 K": 42.2, "1000 K": 54.4}, "isochoric_heat_capacity_J_per_K_mol_atoms": {"50 K": 6.0, "100 K": 11.3, "200 K": 17.0, "298 K": 20.0, "600 K": 23.3, "1000 K": 24.3}, "isochoric_specific_heat_at_298_K_J_per_g_K": 0.431, "mean_on_site_force_constant_N_per_m": {"Cu": 197, "Se": 462, "Br": 58, "O": 245}, "rms_displacement_along_one_axis_at_298_K_Å": null, "rms_displacement_along_one_axis_at_0_K_Å": null, "rms_displacement_by_axis_at_298_K_Å": null}, "structure": {"cell": {"a": 9.035, "b": 6.17, "c": 7.97, "beta": 108.84}, "sites": [["Cu", "2a", 0, 0, 0], ["Cu", "4i", 0.4036, 0, 0.1456], ["Se", "4i", 0.1665, 0, 0.7522], ["Br", "4i", 0.2859, 0, 0.3713], ["O", "4i", 0.3558, 0, 0.8739], ["O", "8j", 0.0882, 0.1915, 0.8648]], "relaxed_in": "r²SCAN+rVV10", "starting_structure": "a calculated one, made by putting other elements into a structure from the Materials Project or the Crystallography Open Database and relaxing it with the learned potential PET-OMat"}, "ground_state": {"method": "r²SCAN+rVV10", "program": "dft", "energy_above_hull_meV_per_atom": 0, "magnetic_order": "antiferromagnetic"}, "notes_on_the_results": {"notes": ["No mode is imaginary at the wavevectors that were calculated. Between them the interpolation dips to 17i cm⁻¹ in a few modes, which is probably its own error. Calculated directly at q = (1/2, 0, 1/4), where it gave 17i, the lowest mode is 16 cm⁻¹.", "The optical frequencies at Γ are without the shift of the longitudinal modes, which takes none above the highest.", "The zone's boundary is listed only where a wave doubles the cell. The softest mode there has 33% of its kinetic energy on Cu, 32% on Se, 18% on Br and 18% on O, and moves the atoms mostly along b.", "The displacements are unsettled and may be far off, and the sums at 50 to 200 K are less sure than the rest, since they rest on the longest waves, which the interpolation makes too soft.", "A mode at Γ or on the zone's boundary is too soft, beside the calculation's noise, to be sure of its frequency or that it's real.", "The forces are those of its calculated antiferromagnetic order at 0 K.", "The dispersion's lines are in the reciprocal axes of the conventional cell, and run from Γ up to the wave that doubles the primitive cell. A point with * is interpolated, which is least sure for the lowest branches, and can make a real mode imaginary. At ζ = 0 the longitudinal modes have their shift for that direction. Here the interpolation may well make the lowest modes too soft."]}, "run_times": {"this_property": ["r²SCAN+rVV10 single point, 121 runs (spin-polarised): from 48 s (26 atoms, 180 k-points) to 8.6 min (104 atoms, 36 k-points) on 16 vCPUs, summing to 7.2 h.", "PBEsol+U single point, 2 runs (26 atoms, 24 k-points, spin-polarised): 39 to 40 s each on 4 vCPUs (Intel Xeon).", "PBEsol+U search for the lowest filling of the orbitals (26 atoms, 8 k-points, spin-polarised, light settings): 55 s on 4 vCPUs (Intel Xeon).", "PBEsol+U relaxation, 3 runs (26 atoms, spin-polarised): from 13 s (90 k-points, 2 steps) to 82 s (48 k-points, 12 steps) on 16 vCPUs, summing to 1.9 min.", "PBEsol+U single point with band energies, 3 runs (26 atoms, 90 k-points, spin-polarised): from 32 s (bands at 10 k-points) to 54 s (bands at 20 k-points) on 16 vCPUs, summing to 2.1 min.", "PBEsol+U DFPT permittivity and Born charges with their ground state (26 atoms, 54 k-points, further k-points of its own for the field's response, spin-polarised): 6.9 min on 16 vCPUs (AMD EPYC).", "phonopy, phonon spectrum and thermal properties from given force constants (13 atoms): 8 s on 4 vCPUs (Intel Xeon).", "phonopy, phonon density of states from given force constants (13 atoms): 3 s on 4 vCPUs (Intel Xeon).", "phonopy, phonon dispersion from given force constants (13 atoms): 1 s on 4 vCPUs (Intel Xeon).", "Together these used 118 vCPU-hours."]}}